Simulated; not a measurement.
{"formula": "CsU2O6", "space_group": "Imma", "property": "magnetic ordering temperature, exchange couplings and magnons", "method": {"name": "r²SCAN+U (U = 1 eV on uranium) fit to collinear orders' energies, with a classical Monte Carlo", "program": "The DFT code and UppASD 6.0.2", "known_error": "Our tests had too few crystals with such spins to give its error."}, "notes": ["These values belong to the calculated collinear order, which may well not be the real one, and another order would have others.", "The couplings are from the energies of collinear orders, with the relaxed crystal held. 14 runs were made, in cells of up to 36 atoms. The k-meshes have 15 to 27 points.", "The Curie–Weiss temperature is much rougher than an ordering temperature, and can have the wrong sign where couplings compete.", "With the same couplings, quantum spins S would have mean-field and Curie–Weiss temperatures (S + 1)/S times as large as these classical ones.", "With a U the couplings and magnons may still be too strong. Classical spins order too low, which can hide that in the temperature.", "An element's sites are numbered as they come in the structure.", "The remaining notes are on the crystal's structure and ground state.", "The ground state's moments on uranium are the spins alone, without the orbital moments that spin–orbit coupling brings. The real moments on uranium, and their order, may be quite different, or they may vanish.", "In our tests on UO₂, CeO₂ and CeF₃, the gap in r²SCAN+U was about 1 to 3 eV too narrow (against the measured gaps in Chen and Kaltsoyannis, J. Phys. Chem. C 126, 11426, 2022; Lukens et al., Chemical Science, 2023; and Itoh et al., Journal of Luminescence, 2009).", "With spin–orbit coupling a gap in r²SCAN+U is usually too narrow, so it needn't be nearer the real one than the gap without.", "r²SCAN+U can choose the wrong magnetic order, or give one to a crystal that really has none.", "With a U, an order of the f orbitals can distort a crystal far more than it really does."], "structure": {"cell": {"a": 7.88, "b": 7.985, "c": 11.211}, "sites": [["Cs", "4e", 0, 0.25, 0.6226], ["U", "4a", 0, 0, 0], ["U", "4c", 0.25, 0.25, 0.25], ["O", "4e", 0, 0.25, 0.318], ["O", "4e", 0, 0.25, 0.9383], ["O", "16j", 0.1863, 0.0556, 0.1228]], "relaxed_in": "r²SCAN+U (U = 1 eV on uranium)", "starting_structure": "a calculated one from the Materials Project"}, "values": {"neel_temperature_K": null}, "ground_state": {"method": "r²SCAN+U", "program": "dft", "energy_above_hull_meV_per_atom": 0, "magnetic_order": "antiferromagnetic"}, "notes_on_the_results": {"notes": ["Because of the f moments of U, none of the figures below is given as a value.", "They are fitted to E = −Σ J e·e over pairs of unit vectors, so a positive J favours parallel spins. There are 6 couplings, out to 8.0 Å, which take in those of longer bonds. Of the couplings, 1 is too small to tell from none, and taken as none. The fit misses the energies by 0.00 meV per spin, where those energies span 4.3 meV per spin. The spins are U2 1.0 μB, by the orders' net moments. Spin–orbit coupling is left out, and the functional describes the f moments of U badly, so what follows may be far from the truth.", "The chief couplings in meV, each with the first atom's number of such neighbours and how their spins lie: U2–U2 −2.07 (2 at 3.94 Å, opposed), 0.00 (4 at 6.88 Å, opposed), +0.02 (2 at 7.88 Å, parallel), +0.04 (4 at 7.93 Å, parallel), 0.00 (4 at 7.93 Å, parallel).", "All of one atom's couplings add up to: U2 +4.35 meV. In such a sum each counts as positive where it favours this order. In the model, parallel spins lie 4.1 meV per spin above this order, with the structure held.", "In the model this order is stable against every small turn, so no spiral, canting or other order lies lower.", "In a classical Monte Carlo (UppASD) it orders at 4.5 K, against 17 K in mean field. The Curie–Weiss temperature is −15 K.", "Magnons, by UppASD's linear spin-wave theory without anisotropy: their band is 9.2 meV wide, and long waves travel at 5.1 km/s in the fastest direction and 1.0 in the slowest.", "The remaining notes are on the crystal's structure and ground state.", "The crystal's relaxation began in space group Fd-3m with 18 atoms in the primitive cell, and didn't keep that symmetry."]}, "run_times": {"this_property": ["r²SCAN+U single point, 2 runs (18 atoms, 3×3×3 k-mesh, spin-polarised): 48 to 50 s each on 4 vCPUs (AMD EPYC).", "r²SCAN+U single point, 12 runs (36 atoms, spin-polarised): from 36 s (15 k-points) to 71 s (16 k-points) on 16 vCPUs (AMD EPYC), summing to 10 min.", "UppASD, classical Heisenberg Monte Carlo temperature scan with the model's ground state and spin waves (2 spins and 16 couplings per cell, supercells of some thousands of spins): 24 s on 16 vCPUs (Intel Xeon).", "Together these used 3.0 vCPU-hours."]}}